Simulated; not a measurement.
{"formula": "La2AlSn", "space_group": "P2_1/m", "property": "orbital make-up of the electronic states", "method": {"name": "r²SCAN, with Löwdin's projections of the states", "program": "our DFT code", "known_error": "In our tests on 61 crystals, our DFT code and VASP agreed within 0.05 eV on a centre and 1 point on a share nine times in ten, but another choice of orbitals often changes a share by 10 to 60% of itself, and typically moves a centre by 0.1 eV, or by 0.3 for an early metal's d and 0.7 for a metal's p."}, "notes": ["Our DFT code projects the states on free atoms' orbitals, made orthogonal by Löwdin's method, and our own script averages over energy, so counts and shares are approximate.", "A shell's centre is the mean energy of the middle 80% of its filled states, over all its element's atoms, and its marks are the means around their 10% and 90% points. Its count includes its share of the bonds, so a formally empty shell has one too.", "Energies are from the Fermi level, and states are counted down to −12 eV, or −17 for La 5d, Al 3p, Sn 5s and Sn 5p. A shell may have gaps between its marks, so its centre is a mean and needn't be a level. Weight in a distant band can pull a mark far out, and the centre too.", "Densities of states are of both spins, and are converged to about 5%, except beside narrow peaks and in dips. Those at the Fermi level are averaged over about 0.1 eV, so beside a steep edge they take in its tail.", "The rest of the states lies in shells that aren't named, such as most elements' outer s, or in no orbital, as between the atoms. Most metals' empty p shells aren't projected on, so their neighbours' counts and shares take in part of that weight.", "The d shell of La is wide enough to take in part of the neighbours' states, so its weight in the filled states and at the Fermi level can be too high.", "The f shell of La is empty in the free atom, so its count is mixed in from other states, and its weight in the filled states and at the Fermi level depends much on the projection.", "These states are calculated without spin–orbit coupling, which would split Sn 5p.", "The remaining notes are on the crystal's structure and ground state.", "r²SCAN can give a metal moments that are too large, or that the real one lacks, and can choose the wrong order."], "caution": "The crystal's structure or ground state is in some doubt; see the notes after the results.", "values": {"filled_shells": {"La 5d": {"electrons_per_atom": 2.1, "centre_eV": -1.45, "lower_mark_eV": -5.0, "upper_mark_eV": -0.3}, "La 4f": {"electrons_per_atom": 0.1, "centre_eV": -1.19, "lower_mark_eV": -3.6, "upper_mark_eV": -0.2}, "Al 3p": {"electrons_per_atom": 2.2, "centre_eV": -1.58, "lower_mark_eV": -5.4, "upper_mark_eV": -0.5}, "Sn 5s": {"electrons_per_atom": 1.3, "centre_eV": -7.36, "lower_mark_eV": -8.2, "upper_mark_eV": -4.1}, "Sn 5p": {"electrons_per_atom": 2.9, "centre_eV": -2.02, "lower_mark_eV": -4.4, "upper_mark_eV": -0.9}}, "states_at_the_fermi_level_per_eV_per_atom": 0.44, "mean_states_per_eV_per_atom_in_ranges_from_the_fermi_level": {"−1.5 to 0 eV": 0.86, "−0.3 to 0 eV": 0.53, "0 to 0.3 eV": 0.58, "0 to 1.5 eV": 0.79}, "shares_at_the_fermi_level_percent": {"La 5d": 74, "Al 3p": 9, "Sn 5p": 6, "La 4f": 5, "the rest": 6}, "states_at_the_fermi_level_per_eV_per_atom_of_its_element": {"La 5d": 0.65, "La 4f": 0.047, "Al 3p": 0.16, "Sn 5s": 0.007, "Sn 5p": 0.1}}, "structure": {"cell": {"a": 6.404, "b": 4.394, "c": 9.293, "beta": 107.84}, "sites": [["La", "2e", 0.2046, 0.25, 0.4266], ["La", "2e", 0.7168, 0.25, 0.9329], ["Al", "2e", 0.1424, 0.25, 0.7858], ["Sn", "2e", 0.6381, 0.25, 0.2871]], "relaxed_in": "r²SCAN", "starting_structure": "a calculated one from the Alexandria database"}, "ground_state": {"method": "r²SCAN", "program": "our DFT code", "energy_above_hull_meV_per_atom": 36, "magnetic_order": "ferromagnetic", "kind_of_order_is_decided_in_this_method": false}, "notes_on_the_results": {"notes": ["Within 1.5 eV of the Fermi level the density of states, per eV and atom and averaged over about 0.1 eV, is highest (1.50) at the upper end of that range. Within 1.5 eV of the Fermi level it is lowest (0.44) at the Fermi level.", "The remaining notes are on the crystal's structure and ground state.", "The magnetic order is undecided, since the lowest states are too close to rank with confidence."]}, "run_times": {"this_property": ["Our DFT code, r²SCAN single point with density of states (8 atoms, 192 k-points, 1,320-point k-mesh for the density of states, spin-polarised): 53 s on 16 vCPUs (AMD EPYC)."]}}